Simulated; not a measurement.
{"formula": "EuZrS3", "space_group": "Pnma", "property": "magnetic ordering temperature, exchange couplings and magnons", "method": {"name": "r²SCAN+U (U = 5.4 eV on Eu) linear response, with a classical Monte Carlo", "program": "The DFT code and UppASD 6.0.2"}, "notes": ["These values belong to the calculated collinear order, which may well not be the real one, and another order would have others.", "The spins are turned slightly, with all the electrons free to relax, and the energy is mapped on E = −Σ J e·e over pairs of unit vectors, so a positive J favours parallel spins.", "The model leaves out anisotropy, which can hold a collinear order against a small gain.", "The Curie–Weiss temperature is much rougher than an ordering temperature, and can have the wrong sign where couplings compete.", "A coupling's neighbours are the number of such pairs that an atom of its first site has, on average.", "The remaining notes are on the crystal's structure and ground state.", "r²SCAN can make the volume of a compound of divalent Eu 5% too small.", "r²SCAN can choose the wrong magnetic order in a metal."], "caution": "Some of these results are doubtful; see the notes after them.", "structure": {"cell": {"a": 8.501, "b": 3.81, "c": 13.685}, "sites": [["Eu", "4c", 0.0638, 0.25, 0.1805], ["Zr", "4c", 0.3243, 0.25, 0.9463], ["S", "4c", 0.2024, 0.25, 0.7826], ["S", "4c", 0.341, 0.25, 0.5202], ["S", "4c", 0.4882, 0.25, 0.1081]], "relaxed_in": "r²SCAN", "starting_structure": "a measured one from the Crystallography Open Database"}, "values": {"neel_temperature_K": null, "mean_field_temperature_K": null, "curie_weiss_temperature_K": 8.0, "model_keeps_the_order": false, "magnon_bandwidth_meV": null, "mean_spins_with_what_they_induce_μB": {"Eu": 7.0}, "chief_couplings": [{"pair": "Eu–Eu", "distance_Å": 3.81, "neighbours": 2, "spins": "parallel", "J_meV": 1.53}, {"pair": "Eu–Eu", "distance_Å": 4.66, "neighbours": 2, "spins": "parallel", "J_meV": 0.12}, {"pair": "Eu–Eu", "distance_Å": 5.41, "neighbours": 2, "spins": "opposed", "J_meV": 0.21}, {"pair": "Eu–Eu", "distance_Å": 6.02, "neighbours": 4, "spins": "parallel", "J_meV": -0.44}]}, "ground_state": {"method": "r²SCAN", "program": "dft", "energy_above_hull_meV_per_atom": 0, "magnetic_order": "antiferromagnetic", "kind_of_order_is_decided_in_this_method": false}, "notes_on_the_results": {"notes": ["Europium's couplings are weak, so they can be sensitive to the PAW data, to the U, and to the orbitals on which that acts, which here are orthogonalised pseudo-atomic ones.", "In this calculation it is an insulator, with a gap of 0.64 eV. That is judged on a k-mesh, between whose points so narrow a gap may close.", "All of one atom's couplings add up to: Eu +1.00 meV. In such a sum each counts as positive where it favours this order. The model fades them out between 7 and 14 Å, and each sum is of the faded ones, though the chief couplings are given whole. In the model, parallel spins lie 0.54 meV per spin below this order, with the structure held.", "Cooled in UppASD, the model ends in another collinear order, 2.0 meV per spin below this order. That gain is 80.2% of the cooled state's energy. In that state the Eu–Eu pairs at 5.41 Å that are opposed in this order have a mean cosine of +1.00, and the Eu–Eu pairs at 6.02 Å that are parallel in this order have a mean cosine of −1.00.", "In a classical Monte Carlo (UppASD) the cooled state orders at 13 K, against 19 K in mean field. Since that state isn't the collinear order that was calculated, neither of its temperatures is given as a value. Couplings from small turns may not hold so far from the calculated order, so they suggest only that turning some spins would lower it.", "The response is on a k-mesh of 72 points, with a smearing of 0.05 eV.", "The remaining notes are on the crystal's structure and ground state.", "The magnetic order is undecided, since the lowest states are too close to rank with confidence.", "r²SCAN puts europium's filled 4f states too high, which often closes a gap. In that functional the crystal's electrons nearly fill whole bands, so the real one may well be a semiconductor."]}, "run_times": {"this_property": ["r²SCAN+U single point (20 atoms, 36 k-points, spin-polarised, light settings): 41 s on 4 vCPUs (AMD EPYC).", "r²SCAN+U single point with exchange couplings (20 atoms, 72 k-points, spin-polarised): 9.0 min on 16 vCPUs (Intel Xeon).", "UppASD, classical Heisenberg Monte Carlo temperature scan with the model's ground state (4 spins and 200 couplings per cell, supercells of some thousands of spins): 2.4 min on 2 vCPUs (AMD EPYC).", "Together these used 2.5 vCPU-hours."]}}